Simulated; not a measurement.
{"formula": "SiC", "space_group": "R3m", "property": "spin–orbit splittings at the band edges", "method": {"name": "r²SCAN with spin–orbit coupling", "program": "dft", "known_error": "In our tests on 11 semiconductors with no atom heavier than tellurium, r²SCAN's split-off energies were typically 5% under the measured ones (in Carrier and Wei, arXiv:cond-mat/0403409), while its gaps are usually too narrow, and its spin splittings have had only one test against measurement (Sakano et al., arXiv:1205.3005)."}, "notes": ["The bands, and so the gap, were made self-consistent with spin–orbit coupling, with no atom moved.", "Coordinates of k are in the reciprocal axes of the conventional cell.", "The remaining notes are on the crystal's structure and ground state.", "The gap in r²SCAN is typically 20 to 30% too narrow, by our tests."], "caution": "The crystal's structure or ground state is in some doubt; see the notes after the results.", "values": {"r²SCAN_gap_without_the_coupling_eV": 2.21, "r²SCAN_gap_with_the_coupling_eV": 2.21, "valence_top_at": "Γ", "conduction_bottom_at": "near k = (0.5, 0, 0)", "valence_spin_splitting_meV": 0, "valence_spin_splitting_coefficient_α_eV_Å": "under 0.05", "conduction_spin_splitting_meV": 0, "conduction_spin_splitting_coefficient_α_eV_Å": "under 0.05"}, "measured": ["Measured on SiC (α (hexagonal), P63mc): band gap 2.9 eV.", "Measured on SiC (phase not stated): band gap 2.99 eV (indirect).", "Measured on SiC (6H): band gap 3.0 eV (indirect, approximate)."], "structure": {"cell": {"a": 3.079, "c": 143.503}, "sites": [["Si", "3a", 0, 0, 0], ["Si", "3a", 0, 0, 0.0351], ["Si", "3a", 0, 0, 0.0877], ["Si", "3a", 0, 0, 0.1404], ["Si", "3a", 0, 0, 0.193], ["Si", "3a", 0, 0, 0.2456], ["Si", "3a", 0, 0, 0.2983], ["Si", "3a", 0, 0, 0.3509], ["Si", "3a", 0, 0, 0.4035], ["Si", "3a", 0, 0, 0.4386], ["Si", "3a", 0, 0, 0.5088], ["Si", "3a", 0, 0, 0.5439], ["Si", "3a", 0, 0, 0.614], ["Si", "3a", 0, 0, 0.6491], ["Si", "3a", 0, 0, 0.7193], ["Si", "3a", 0, 0, 0.7895], ["Si", "3a", 0, 0, 0.8246], ["Si", "3a", 0, 0, 0.8947], ["Si", "3a", 0, 0, 0.9298], ["C", "3a", 0, 0, 0.0132], ["C", "3a", 0, 0, 0.0483], ["C", "3a", 0, 0, 0.1009], ["C", "3a", 0, 0, 0.1535], ["C", "3a", 0, 0, 0.2062], ["C", "3a", 0, 0, 0.2588], ["C", "3a", 0, 0, 0.3115], ["C", "3a", 0, 0, 0.3641], ["C", "3a", 0, 0, 0.4167], ["C", "3a", 0, 0, 0.4518], ["C", "3a", 0, 0, 0.5219], ["C", "3a", 0, 0, 0.557], ["C", "3a", 0, 0, 0.6272], ["C", "3a", 0, 0, 0.6623], ["C", "3a", 0, 0, 0.7325], ["C", "3a", 0, 0, 0.8026], ["C", "3a", 0, 0, 0.8377], ["C", "3a", 0, 0, 0.9079], ["C", "3a", 0, 0, 0.943]], "relaxed_in": "r²SCAN", "starting_structure": "a calculated one from the Materials Project"}, "ground_state": {"method": "r²SCAN", "program": "dft", "energy_above_hull_meV_per_atom": 0, "magnetic_order": "none"}, "notes_on_the_results": {"notes": ["Without the coupling, neither edge is a threefold level that lies clear of the other bands, so no split-off energy is given.", "Spins at the valence edge: the band's two branches lie within 1 meV of each other. Near Γ they have no splitting that is linear in k, or one with a coefficient under 0.05 eV Å.", "Spins at the conduction edge: the band's two branches lie within 1 meV of each other. Near the zone-boundary point k = (0.5, 0, 0.5) they have no splitting that is linear in k, or one with a coefficient under 0.05 eV Å. The fit gives about 0.011, which is too small to be resolved here.", "The remaining notes are on the crystal's structure and ground state.", "One structure of this formula that might lie lower, SiC (a second form in space group R3m, with 98 atoms in its primitive cell), went uncalculated, so the energy above the hull may be too low."]}, "run_times": {"this_property": ["r²SCAN+SOC single point with band energies (38 atoms, 64 k-points, with a search for the band edges over many further k-points): 1.8 min on 16 vCPUs (AMD EPYC)."]}}